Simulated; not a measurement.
{"formula": "Sr5Ti2N6", "space_group": "C2/c", "property": "orbital make-up of the electronic states", "method": {"name": "r²SCAN, with Löwdin's projections of the states", "program": "our DFT code", "known_error": "In our tests on 61 crystals, our DFT code and VASP agreed within 0.05 eV on a centre and 1 point on a share nine times in ten, but another choice of orbitals often changes a share by 10 to 60% of itself, and typically moves a centre by 0.1 eV, or by 0.3 for an early metal's d and 0.7 for a metal's p."}, "notes": ["Our DFT code projects the states on free atoms' orbitals, made orthogonal by Löwdin's method, and our own script averages over energy, so counts and shares are approximate.", "A shell's centre is the mean energy of the middle 80% of its filled states, over all its element's atoms, and its marks are the means around their 10% and 90% points. Its count includes its share of the bonds, so a formally empty shell has one too.", "What a shell has below the lowest energy that is counted, as in the 2s bands of N, O and F, is left out, so its count can be short.", "Energies are from the valence-band top, and states are counted down to −12 eV. A shell may have gaps between its marks, so its centre is a mean and needn't be a level. Weight in a distant band can pull a mark far out, and the centre too.", "The shares of the highest filled and the lowest empty state are means over any states that are degenerate with them. Those within 0.3 eV can differ, since a flatter band nearby can outweigh that state.", "The empty d shell of Sr is projected on for the shares, and not for the counts.", "The d shell of Sr is wide enough to take in part of the neighbours' states, so its weight in the filled states can be too high.", "The remaining notes are on the crystal's structure and ground state.", "The gap in r²SCAN is typically 20 to 30% too narrow, by our tests."], "caution": "Some of these results are doubtful; see the notes after them.", "structure": {"cell": {"a": 10.581, "b": 6.826, "c": 13.593, "beta": 101.83}, "sites": [["Sr", "4e", 0, 0.1426, 0.25], ["Sr", "8f", 0.0402, 0.2371, 0.0012], ["Sr", "8f", 0.1559, 0.3812, 0.7213], ["Ti", "8f", 0.224, 0.3905, 0.4285], ["N", "8f", 0.0555, 0.4847, 0.3761], ["N", "8f", 0.1479, 0.0261, 0.6444], ["N", "8f", 0.2121, 0.1044, 0.4266]], "relaxed_in": "r²SCAN", "starting_structure": "a calculated one from the Materials Project"}, "values": {"filled_shells": {"Ti 3d": {"electrons_per_atom": 2.5, "centre_eV": -1.86, "lower_mark_eV": -4.6, "upper_mark_eV": -1.0}, "N 2p": {"electrons_per_atom": 4.5, "centre_eV": -1.32, "lower_mark_eV": -2.4, "upper_mark_eV": -0.4}}, "shares_within_0.3_eV_of_the_valence_band_top_percent": {"N 2p": 84, "Sr 4d": 11, "Ti 3d": 2, "the rest": 3}, "shares_within_0.3_eV_of_the_conduction_band_bottom_percent": {"Sr 4d": 32, "Ti 3d": 14, "N 2p": 6, "the rest": 49}, "shares_of_the_highest_filled_state_percent": {"N 2p": 89, "Sr 4d": 8, "the rest": 3}, "shares_of_the_lowest_empty_state_percent": {"Sr 4d": 28, "Ti 3d": 9, "N 2p": 4, "the rest": 58}}, "ground_state": {"method": "r²SCAN", "program": "our DFT code", "energy_above_hull_meV_per_atom": 35, "magnetic_order": "none"}, "notes_on_the_results": {"notes": ["The rest of the states lies in shells that aren't named, such as most elements' outer s, or in no orbital, as between the atoms. At the conduction-band bottom it is so large that the named shells are a poor description. Most metals' empty p shells aren't projected on, so their neighbours' counts and shares take in part of that weight.", "The remaining notes are on the crystal's structure and ground state.", "The crystal lies 35 meV per atom above another structure of this formula, one built by analogy with a form of Ba₅Ti₂N₆, in space group P-1."]}, "run_times": {"this_property": ["Our DFT code, r²SCAN single point with density of states, 2 runs (26 atoms, 75 k-points, 500-point k-mesh for the density of states): 85 to 88 s each on 16 vCPUs (AMD EPYC).", "Of these, the runs added for the analysis of the shells (methods run: r²SCAN) used 23 vCPU-minutes.", "Of these, the runs added for the analysis of the band edges (methods run: r²SCAN) used 23 vCPU-minutes.", "A calculation may also rest on runs that weren't added for it."]}}